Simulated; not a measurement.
{"material": "Mg(0001) on MoSi₂(001) (molybdenum disilicide structure)", "family": "metal films on silicides and a germanide", "design": {"metal": "Mg(0001)", "substrate": "MoSi2(001)"}, "interface": "Mg(0001) on MoSi₂(001) (molybdenum disilicide structure)", "metal_structure": "hcp", "model": "A clean film on a clean face, at 0 K. It is strained to a common cell with at least six of its atoms to a layer, and never to a smaller one or a multiple of that, even where the two lattices match, so it usually meets the face at many different sites. The work of adhesion is the work to part them, or twice the metal's surface energy if that is less. The contact angle follows from it by the Young–Dupré equation.", "method": "r²SCAN+rVV10 with PAW at 450 eV, in the DFT code. The learned potential PET-MAD searched for the face's reconstruction and the film's placing, and DFT relaxed the lowest that it found, with the ceramic's lower half held and the film's outer layers rigid. There is no dipole correction. Each material's crystal and surface energy, and an insulator's band edges, were calculated once beforehand, and aren't among this design's timed runs.", "check_against_measurements": {"summary": "No measurement of wetting was found for these crystals, so the values are unchecked. On insulating oxides and halides, the same method's changes were 0.73 J/m² off, against 0.84 for predicting none.", "properties": {}}, "work_of_adhesion_J_per_m2": 1.33, "work_to_part_J_per_m2": 1.98, "work_to_part_before_sides_relax_J_per_m2": 2.22, "work_to_part_by_PET_MAD_J_per_m2": 1.55, "given_back_as_sides_relax_J_per_m2": {"film": 0.16, "ceramic": 0.07}, "contact_angle_degrees": 0, "metal_surface_energy_J_per_m2": 0.66, "ceramic_surface_energy_mean_of_both_faces_J_per_m2": 2.74, "first_layer_above_highest_ceramic_atom_angstrom": 2.08, "first_layer_to_nearest_ceramic_atom": {"Mg–Si": {"least_angstrom": 2.55, "mean_angstrom": 2.64, "film_atoms": 12, "film_atoms_near_the_least": 12, "near_means_within_angstrom": 0.35}, "Mg–Mo": {"least_angstrom": 3.13, "mean_angstrom": 3.56, "film_atoms": 12, "film_atoms_near_the_least": 4, "near_means_within_angstrom": 0.35}}, "in_the_top_angstrom_of_a_cell_of_the_bare_face": "1 Si", "area_angstrom2": 102.2, "film_principal_strains": [0.0382, -0.0656], "angle_as_laid_between_film_shortest_in_plane_bond_and_face_shortest_repeat_degrees": 14.0, "k_mesh": [3, 2, 1], "crystals": ["MoSi₂ is indexed in I4/mmm, with a = 3.197 Å, c = 7.811 Å, as DFT relaxed it. It started from the Crystallography Open Database's entry 1010282, which PET-MAD relaxed first."], "structure_relaxed_by_PET_MAD": {"cell_angstrom": [[-6.393, 6.393, 0.0], [-9.59, -6.393, 0.0], [0.0, 0.0, 31.155]], "elements": ["Si", "Si", "Si", "Si", "Si", "Si", "Si", "Si", "Si", "Si", "Mo", "Mo", "Mo", "Mo", "Mo", "Mo", "Mo", "Mo", "Mo", "Mo", "Si", "Si", "Si", "Si", "Si", "Si", "Si", "Si", "Si", "Si", "Si", "Si", "Si", "Si", "Si", "Si", "Si", "Si", "Si", "Si", "Mo", "Mo", "Mo", "Mo", "Mo", "Mo", "Mo", "Mo", "Mo", "Mo", "Si", "Si", "Si", "Si", "Si", "Si", "Si", "Si", "Si", "Si", "Si", "Si", "Si", "Si", "Si", "Si", "Si", "Si", "Si", "Si", "Mo", "Mo", "Mo", "Mo", "Mo", "Mo", "Mo", "Mo", "Mo", "Mo", "Si", "Si", "Si", "Si", "Si", "Si", "Si", "Si", "Si", "Si", "Mg", "Mg", "Mg", "Mg", "Mg", "Mg", "Mg", "Mg", "Mg", "Mg", "Mg", "Mg", "Mg", "Mg", "Mg", "Mg", "Mg", "Mg", "Mg", "Mg", "Mg", "Mg", "Mg", "Mg", "Mg", "Mg", "Mg", "Mg", "Mg", "Mg", "Mg", "Mg", "Mg", "Mg", "Mg", "Mg", "Mg", "Mg", "Mg", "Mg", "Mg", "Mg", "Mg", "Mg", "Mg", "Mg", "Mg", "Mg"], "positions_angstrom": [[-11.188, 1.599, 5.5], [-7.992, -1.598, 5.5], [-7.992, 1.599, 5.5], [-7.992, 4.795, 5.5], [-4.795, -1.598, 5.5], [-4.795, 1.599, 5.5], [-14.385, -1.598, 5.5], [-11.188, -4.795, 5.5], [-11.188, -1.598, 5.5], [-7.992, -4.795, 5.5], [-12.787, 0.0, 6.724], [-9.59, -3.196, 6.724], [-9.59, 0.0, 6.724], [-9.59, 3.197, 6.724], [-6.393, -3.196, 6.724], [-6.393, 0.0, 6.724], [-6.393, 3.197, 6.724], [-3.197, 0.0, 6.724], [-12.787, -3.196, 6.724], [-9.59, -6.393, 6.724], [-11.188, 1.599, 8.0], [-7.992, -1.598, 8.0], [-7.992, 1.599, 8.0], [-7.992, 4.795, 8.0], [-4.795, -1.598, 8.0], [-4.795, 1.599, 8.0], [-14.385, -1.598, 8.0], [-11.188, -4.795, 8.0], [-11.188, -1.598, 8.0], [-7.992, -4.795, 8.0], [-12.787, 0.0, 9.302], [-9.59, -3.196, 9.302], [-9.59, 0.0, 9.302], [-9.59, 3.197, 9.302], [-6.393, -3.196, 9.302], [-6.393, 0.0, 9.302], [-6.393, 3.197, 9.302], [-3.196, 0.0, 9.302], [-12.787, -3.196, 9.302], [-9.59, -6.393, 9.302], [-11.188, 1.598, 10.603], [-7.992, -1.598, 10.603], [-7.992, 1.598, 10.603], [-7.992, 4.795, 10.603], [-4.795, -1.598, 10.603], [-4.795, 1.598, 10.603], [-4.795, 4.795, 10.603], [-1.598, 1.598, 10.603], [-11.188, -1.598, 10.603], [-7.992, -4.795, 10.603], [-12.787, 0.0, 11.886], [-9.59, -3.193, 11.873], [-9.586, 0.007, 11.882], [-9.593, 3.196, 11.896], [-6.392, -3.198, 11.893], [-6.388, 0.004, 11.894], [-6.391, 3.198, 11.895], [-3.203, -0.003, 11.888], [-12.79, -3.195, 11.889], [-9.594, -6.397, 11.878], [-11.188, 1.61, 13.213], [-7.975, -1.595, 13.189], [-7.981, 1.611, 13.209], [-8.001, 4.778, 13.202], [-4.798, -1.607, 13.216], [-4.797, 1.606, 13.219], [-14.386, -1.609, 13.211], [-11.204, -4.795, 13.177], [-11.194, -1.585, 13.184], [-7.986, -4.805, 13.184], [-12.789, -0.008, 14.477], [-9.59, -3.184, 14.429], [-9.573, 0.014, 14.456], [-9.592, 3.191, 14.498], [-6.405, -3.211, 14.49], [-6.385, 0.007, 14.494], [-6.389, 3.206, 14.498], [-3.206, -0.01, 14.476], [-12.778, -3.195, 14.483], [-15.998, 0.001, 14.442], [-11.206, 1.469, 15.783], [-8.065, -1.594, 15.734], [-7.976, 1.59, 15.769], [-7.984, 4.871, 15.749], [-4.837, -1.628, 15.769], [-4.717, 1.609, 15.786], [-14.385, -1.509, 15.789], [-11.12, -4.788, 15.716], [-11.084, -1.606, 15.732], [-8.119, -4.815, 15.725], [-18.863, 2.326, 17.868], [-15.946, 3.321, 17.586], [-13.09, 4.644, 17.997], [-19.395, -0.578, 17.727], [-16.22, 0.138, 17.606], [-13.432, 1.604, 18.047], [-10.778, 2.87, 17.908], [-17.562, -3.044, 17.911], [-14.767, -2.37, 18.231], [-12.194, -0.99, 17.994], [-15.692, 6.529, 17.634], [-22.122, 1.127, 17.968], [-19.905, 0.884, 20.44], [-16.892, 1.904, 20.337], [-13.981, 3.051, 20.542], [-11.048, 4.185, 20.512], [-17.661, -1.185, 20.371], [-14.702, -0.176, 20.409], [-11.817, 0.884, 20.46], [-9.012, 1.928, 20.405], [-15.738, -3.487, 20.639], [-19.106, 3.958, 20.558], [-16.191, 5.071, 20.341], [-13.291, 6.196, 20.563], [-18.88, 2.316, 23.092], [-15.95, 3.382, 23.092], [-13.019, 4.448, 23.092], [-19.679, -0.88, 23.092], [-16.749, 0.185, 23.092], [-13.818, 1.251, 23.092], [-10.888, 2.316, 23.092], [-17.548, -3.012, 23.092], [-14.618, -1.946, 23.092], [-11.687, -0.88, 23.092], [-15.15, 6.579, 23.092], [-21.81, 1.251, 23.092], [-20.123, 0.896, 25.655], [-17.193, 1.961, 25.655], [-14.262, 3.027, 25.655], [-11.332, 4.092, 25.655], [-17.992, -1.236, 25.655], [-15.062, -0.17, 25.655], [-12.131, 0.896, 25.655], [-9.201, 1.961, 25.655], [-15.861, -3.367, 25.655], [-19.324, 4.092, 25.655], [-16.394, 5.158, 25.655], [-13.463, 6.224, 25.655]]}, "structure_relaxed_by_DFT": {"cell_angstrom": [[-6.393, 6.393, 0.0], [-9.59, -6.393, 0.0], [0.0, 0.0, 31.155]], "elements": ["Si", "Si", "Si", "Si", "Si", "Si", "Si", "Si", "Si", "Si", "Mo", "Mo", "Mo", "Mo", "Mo", "Mo", "Mo", "Mo", "Mo", "Mo", "Si", "Si", "Si", "Si", "Si", "Si", "Si", "Si", "Si", "Si", "Si", "Si", "Si", "Si", "Si", "Si", "Si", "Si", "Si", "Si", "Mo", "Mo", "Mo", "Mo", "Mo", "Mo", "Mo", "Mo", "Mo", "Mo", "Si", "Si", "Si", "Si", "Si", "Si", "Si", "Si", "Si", "Si", "Si", "Si", "Si", "Si", "Si", "Si", "Si", "Si", "Si", "Si", "Mo", "Mo", "Mo", "Mo", "Mo", "Mo", "Mo", "Mo", "Mo", "Mo", "Si", "Si", "Si", "Si", "Si", "Si", "Si", "Si", "Si", "Si", "Mg", "Mg", "Mg", "Mg", "Mg", "Mg", "Mg", "Mg", "Mg", "Mg", "Mg", "Mg", "Mg", "Mg", "Mg", "Mg", "Mg", "Mg", "Mg", "Mg", "Mg", "Mg", "Mg", "Mg", "Mg", "Mg", "Mg", "Mg", "Mg", "Mg", "Mg", "Mg", "Mg", "Mg", "Mg", "Mg", "Mg", "Mg", "Mg", "Mg", "Mg", "Mg", "Mg", "Mg", "Mg", "Mg", "Mg", "Mg"], "positions_angstrom": [[-11.188, 1.599, 5.5], [-7.992, -1.598, 5.5], [-7.992, 1.599, 5.5], [-7.992, 4.795, 5.5], [-4.795, -1.598, 5.5], [-4.795, 1.599, 5.5], [-14.385, -1.598, 5.5], [-11.188, -4.795, 5.5], [-11.188, -1.598, 5.5], [-7.992, -4.795, 5.5], [-12.787, 0.0, 6.724], [-9.59, -3.196, 6.724], [-9.59, 0.0, 6.724], [-9.59, 3.197, 6.724], [-6.393, -3.196, 6.724], [-6.393, 0.0, 6.724], [-6.393, 3.197, 6.724], [-3.197, 0.0, 6.724], [-12.787, -3.196, 6.724], [-9.59, -6.393, 6.724], [-11.188, 1.599, 8.0], [-7.992, -1.598, 8.0], [-7.992, 1.599, 8.0], [-7.992, 4.795, 8.0], [-4.795, -1.598, 8.0], [-4.795, 1.599, 8.0], [-14.385, -1.598, 8.0], [-11.188, -4.795, 8.0], [-11.188, -1.598, 8.0], [-7.992, -4.795, 8.0], [-12.787, 0.0, 9.302], [-9.59, -3.196, 9.302], [-9.59, 0.0, 9.302], [-9.59, 3.197, 9.302], [-6.393, -3.196, 9.302], [-6.393, 0.0, 9.302], [-6.393, 3.197, 9.302], [-3.196, 0.0, 9.302], [-12.787, -3.196, 9.302], [-9.59, -6.393, 9.302], [-11.188, 1.598, 10.603], [-7.992, -1.598, 10.603], [-7.992, 1.598, 10.603], [-7.992, 4.795, 10.603], [-4.795, -1.598, 10.603], [-4.795, 1.598, 10.603], [-4.795, 4.795, 10.603], [-1.598, 1.598, 10.603], [-11.188, -1.598, 10.603], [-7.992, -4.795, 10.603], [-12.788, 0.001, 11.908], [-9.591, -3.192, 11.895], [-9.587, 0.004, 11.903], [-9.593, 3.194, 11.916], [-6.393, -3.195, 11.914], [-6.388, 0.005, 11.916], [-6.39, 3.2, 11.916], [-3.203, -0.003, 11.91], [-12.79, -3.196, 11.912], [-9.594, -6.393, 11.897], [-11.187, 1.617, 13.237], [-7.972, -1.595, 13.22], [-7.982, 1.612, 13.232], [-8.004, 4.775, 13.224], [-4.797, -1.605, 13.234], [-4.799, 1.608, 13.241], [-14.389, -1.607, 13.233], [-11.21, -4.79, 13.209], [-11.196, -1.578, 13.218], [-7.984, -4.802, 13.211], [-12.794, -0.002, 14.493], [-9.594, -3.181, 14.452], [-9.571, 0.019, 14.476], [-9.593, 3.192, 14.514], [-6.405, -3.206, 14.506], [-6.382, 0.009, 14.508], [-6.395, 3.211, 14.512], [-3.207, -0.014, 14.491], [-12.779, -3.193, 14.502], [-16.006, 0.008, 14.463], [-11.202, 1.458, 15.803], [-8.083, -1.594, 15.761], [-7.984, 1.584, 15.783], [-7.985, 4.879, 15.764], [-4.83, -1.619, 15.772], [-4.705, 1.614, 15.799], [-14.389, -1.488, 15.806], [-11.132, -4.784, 15.748], [-11.079, -1.585, 15.772], [-8.134, -4.811, 15.749], [-18.845, 2.302, 17.912], [-15.932, 3.312, 17.584], [-13.074, 4.629, 17.995], [-19.388, -0.584, 17.719], [-16.221, 0.131, 17.604], [-13.374, 1.558, 18.024], [-10.745, 2.873, 17.903], [-17.53, -3.048, 17.922], [-14.732, -2.377, 18.227], [-12.115, -1.026, 18.075], [-15.666, 6.528, 17.643], [-22.086, 1.116, 17.977], [-19.953, 0.876, 20.496], [-16.927, 1.912, 20.422], [-14.028, 3.043, 20.568], [-11.108, 4.172, 20.562], [-17.715, -1.181, 20.432], [-14.737, -0.172, 20.458], [-11.856, 0.894, 20.545], [-9.042, 1.948, 20.465], [-15.766, -3.469, 20.662], [-19.147, 3.955, 20.63], [-16.226, 5.078, 20.412], [-13.338, 6.204, 20.602], [-18.864, 2.302, 23.135], [-15.934, 3.367, 23.135], [-13.003, 4.433, 23.135], [-19.663, -0.895, 23.135], [-16.733, 0.17, 23.135], [-13.802, 1.236, 23.135], [-10.872, 2.302, 23.135], [-17.532, -3.026, 23.135], [-14.602, -1.961, 23.135], [-11.671, -0.895, 23.135], [-15.134, 6.564, 23.135], [-21.794, 1.236, 23.135], [-20.107, 0.881, 25.698], [-17.177, 1.946, 25.698], [-14.246, 3.012, 25.698], [-11.316, 4.077, 25.698], [-17.976, -1.25, 25.698], [-15.046, -0.185, 25.698], [-12.115, 0.881, 25.698], [-9.185, 1.946, 25.698], [-15.845, -3.382, 25.698], [-19.308, 4.077, 25.698], [-16.378, 5.143, 25.698], [-13.447, 6.209, 25.698]]}, "work_of_adhesion_is_capped": "The calculated work to part is larger than the metal's own work of cohesion, so the work of adhesion is the latter. The work to part is the interface's, and a margin of under about 0.1 J/m² doesn't settle which would break first.", "run_times": ["search of a film's placings with PET-MAD (138 atoms): 101 s on 16 vCPUs (AMD EPYC).", "r²SCAN+rVV10 relaxation of a slab, 5 runs (48 to 138 atoms): 30 to 171 s each on 16 vCPUs (AMD EPYC, Intel Xeon)."]}